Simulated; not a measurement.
{"film": "amorphous In–Ga–Zn oxide (In:Ga:Zn = 1:4:1)", "defect": "one or two trapped holes", "series": "Trapped holes in amorphous In–Ga–Zn oxide (In:Ga:Zn = 1:4:1), from site to site", "method": "Plane-wave PAW DFT in our DFT code, at the one k-point (¼, ¼, ¼) and at the film's own fixed lattice. r²SCAN found the structures, with the middle of a smooth cutoff at 330 eV in the searches and then at 540 eV. HSE06, DD-PBE0 and HISS are single points at those structures, at 510 eV. DD-PBE0 has 1/ε∞ = 0.294 of exact exchange, by the film's calculated ε∞, and HISS is a double range-separated hybrid. An even number of electrons was relaxed without spin, and then tested for a lower magnetic state in r²SCAN, but not in the hybrids. \"HSE06, relaxed\" is no single point, but has each structure converged again in HSE06. At each charge DFT relaxed starting structures about the site. Where a first round of those gave a form of the wanted sort, with an even number of electrons, a learned potential proposed more. The lowest form of that sort was taken, which needn't be the lowest in the cell. Where hops were searched, it then settled, step by step, into any lower minimum that it reaches with its charge kept, either over less than 0.2 eV or, if that minimum is no hop away, by a way no higher than its lowest hop. The film wasn't annealed about it. No atom comes or goes, and charge 0 is the perfect film. At +2 two O are bonded, as a peroxide. The first starts lay within about 3.5 Å of the chosen O, and were followed wherever they relaxed to. At +1 one hole is trapped, within 4.2 Å of the chosen O, and may lie on other atoms. A single hole counts as trapped if two atoms have at least 0.45 of its spin in r²SCAN, by Hirshfeld's moments. r²SCAN tends to spread a hole, and to distort the film too little about it. It may find none where a hybrid would, and the hybrids' single points may bind one too weakly. That, or a missed form, would make the correlation energy U too low. So a hole was also relaxed in HSE06 directly, with the metals pushed back from one O near the defect, and the spin set there. It began from r²SCAN's lowest minimum, or from the form with no hole, and r²SCAN's starts may include its result. In \"HSE06, relaxed\", levels and comparisons between sites take the lower of the two forms, unless that hole went over 4.2 Å away. Where it's over 0.1 eV the lower, those comparisons leave out the other methods' values that involve this charge, as a film's means always do. They leave out those values in every method where HSE06's hole didn't stay at the defect, and r²SCAN's lies over 0.2 eV above one that spread or went elsewhere. A formation energy has the Fermi level at the same method's conduction edge and has Kumagai and Oba's correction for a charge's images. A level (q/q′) is the Fermi level at which those charges' lowest forms tie. Unless they say otherwise, levels are counted from the same method's conduction edge in the perfect cell, with its atoms at rest, so a positive one is in the band. The valence edge is that cell's highest filled level, and a level under it means that the holes would rather be in the band. Two charges' forms may lie at different places, and what is calculated from both then includes the energy of that move. The edges are from a 2×2×2 mesh through Γ. Electrons that spread over more than a quarter of the atoms are the band's, and give no value. Atoms' charges and spins, lengths and harmonic wavenumbers are r²SCAN's, the last with all but the defect's own atoms held. A free energy adds the ideal gases, those atoms' modes and an O₂'s spin states, less the chosen O's three modes for each O of the film that those atoms include or replace, and no other change in the film's vibrations or edges. To see whether the glass itself had relaxed, each of r²SCAN's forms was undone and relaxed, which can miss a gain. A form one hop away wasn't, and may include one. It's the end of a hop that was recorded, and others may end lower. In, Ga and Zn count as bonded to O, F or N within 2.65, 2.35 and 2.5 Å, and to Cl within 0.35 more. Two anions are bonded within 2.1 Å, or 2.3 with Cl. A metal's count of O leaves out an added O₂. Its bond to O is broken or made if it passes that length by 0.15 Å on both sides. Coordinates are in Å from the middle of the defect's anions, or from the O that has most of a lone hole, as are a form's distances to the chosen site and to other forms. The film's change leaves out any atom that is added or taken out, with its bonds.", "film's_making": "The film is modelled by 8 cubic, periodic and stoichiometric cells of 174 atoms, with no surface and no hydrogen of their own. A learned potential cooled each from a melt, at 10 K/ps from 1,900 to 700 K, at no pressure. r²SCAN relaxed the cells to zero pressure, though a cube keeps a shear stress of about 1 GPa, and aged them: it put a vacancy (neutral, and +2) or a proton at each O, or a hydride beside each metal atom, relaxed, undid that and relaxed again, and kept any form that was over 0.04 eV lower with no O–O or metal–metal bond. A wider search can still find lower ones. A sputtered or ALD film isn't made so, and its structure may differ.", "known_errors": "At 30 sites of ten such defects in three compositions, r²SCAN's search was repeated with up to twice the starts and other random shakes. Of their 55 forms, 51 kept their energy within 0.05 eV. The other four differed by 0.3 to 0.5 eV (20 to 35% of r²SCAN's mean gap), two each way, so a search can miss a lower form. In cells four times as large, relaxed again in r²SCAN at the lower cutoff and with no new search, 55 formation energies moved by 0.13 eV, and 39 levels by 0.12 (root mean squares; both about 9% of that gap). Those of charged added O, of two holes and of two trapped electrons moved by up to 0.5. One lone hole spread further there. At the same structures, 16 r²SCAN levels differed in VASP by 0.04 eV, and 47 formation energies by 0.08 (root mean squares; 3 and 6% of that gap). From each method's conduction edge, 27 two-electron levels of added O, and of N, F or Cl in an O's place, lay on average 0.60 eV higher in r²SCAN than in the RPA with G₀W₀'s edge, and 0.42 higher in HSE06 (20 and 14% of G₀W₀'s gap). DD-PBE0's and HISS's differed from the RPA's by 2 and 4% of it (root mean squares).", "lab_check": "No energy or level of this defect in an amorphous film was compared with a measurement, so those and their trends with composition are unchecked. We found no sound measured energy of a peroxide of In, Ga or Zn. In crystals, the enthalpies of making Li₂O₂, SrO₂ and BaO₂ from their metals' oxides and O₂ were compared with measured ones, at 298 K and with r²SCAN's harmonic modes. HSE06's were too high by 0.29 eV for each added O (a root mean square; 49% of their size), which misses our bar of 0.2 eV, DD-PBE0's by 49%, HISS's by 41% and r²SCAN's by 27%. HSE06's changes between metals were off by 17% of the measured changes, within our bar of 50%. In crystalline β-Ga₂O₃ a spin resonance is put down to a hole that traps itself on one O, though that is disputed. r²SCAN's search found none there, which is a miss. HSE06's direct relaxation was added after that, and so doesn't count, but traps one, with its level 0.14 eV (3% of the gap) over the valence edge. HSE06's gap of amorphous InGaZnO₄ is 21% under measured ones, and DD-PBE0's and HISS's are 8 to 9% over.", "cell": {"atoms": "In12 Ga48 Zn12 O102", "side_Å": 12.95, "film's_density_g/cm³": 5.53}, "site": "cell 3, site 150, an O that was chosen for having the largest share of its cell's highest filled level in r²SCAN", "that_O_in_the_perfect_film": {"its_metals_(and_how_many_O_each_has)": "Ga at 1.90 Å (5 O), Zn at 1.91 Å (4 O), Zn at 1.98 Å (4 O)", "Bader_charge_e": -1.28, "electron's_potential_energy_over_the_mean_at_O_eV": 0.45, "atoms_within_3.5_Å_of_it_xyz": "O 0.00 0.00 0.00; Ga -0.74 -1.43 -1.01; Zn 1.86 -0.06 -0.40; Zn -0.77 1.82 -0.11; Ga -1.76 -0.42 1.70; O 1.09 -1.36 -1.98; O -2.22 -1.47 0.27; O -2.10 1.29 1.21; O 2.26 -0.51 1.85; O -0.38 -1.17 2.71; O 0.65 1.20 -2.71; O -1.57 -0.68 -2.53; Ga -1.16 1.08 -2.95; O -1.87 2.22 -1.75; Ga 1.01 -0.08 3.25; O 0.16 3.43 0.36; O 0.44 1.65 3.03"}, "cell's_gap_eV": {"r²SCAN": 1.98, "HSE06": 3.14, "DD-PBE0": 4.28, "HISS": 4.07, "HSE06, relaxed": 3.17}, "calculated_static_permittivity_in_the_correction": 11.9, "charges": [{"charge": "+2", "starting_structures": "58", "it_is": "a peroxide ion", "bonds": ["O–O at 1.489 Å"], "its_anions": [{"atom": "O", "its_metals_(and_how_many_O_each_has)": "Ga at 1.98 Å (5 O), Ga at 2.08 Å (5 O)", "Bader_charge_e": -0.68}, {"atom": "O", "its_metals_(and_how_many_O_each_has)": "Ga at 1.89 Å (4 O), Zn at 1.95 Å (4 O)", "Bader_charge_e": -0.72}], "from_the_chosen_site_Å": 2.06, "film's_change": {"furthest_move": "O by 1.38 Å", "move_over_0.5_Å": "1 O, 1 Ga and 1 Zn", "bonds_broken": "1 Ga–O and 2 Zn–O", "bonds_made": "1 Ga–O"}, "atoms_within_3.5_Å_xyz": "O 0.25 -0.28 -0.64; O -0.25 0.28 0.64; Ga -1.94 -0.54 0.45; Zn 1.17 1.48 1.25; Ga 2.02 -1.13 -0.35; Ga 0.92 0.94 -2.19; O -0.21 2.32 -1.25; O -2.47 0.37 -1.07; O 2.73 0.53 0.44; O 1.60 -2.09 1.18; O 2.20 -0.46 -2.12; O -2.03 -2.35 0.23; Ga -2.02 2.12 -1.49; O -0.12 -2.86 -1.95", "its_own_atoms'_wavenumbers_cm⁻¹": [850, 618, 489, 344, 271, 225], "formation_energy_eV": {"r²SCAN": 4.37, "HSE06": 4.72, "DD-PBE0": 5.67, "HISS": 5.54, "HSE06, relaxed": 4.74}, "of_which_the_images'_correction_in_r²SCAN_eV": 0.48}, {"charge": "+1", "starting_structures": "11, of which 10 spread the hole over many atoms", "atoms_with_at_least_0.1_of_the_hole's_spin": [{"atom": "O", "its_metals_(and_how_many_O_each_has)": "Ga at 1.96 Å (5 O), Ga at 2.06 Å (5 O), Ga at 2.19 Å (5 O)", "Bader_charge_e": -0.96, "spin": 0.55}, {"atom": "O", "its_metals_(and_how_many_O_each_has)": "Ga at 1.84 Å (5 O), Ga at 1.85 Å (4 O)", "Bader_charge_e": -1.09, "spin": 0.32, "from_the_first_Å": 2.47}], "from_the_chosen_site_Å": 2.97, "film's_change": {"furthest_move": "Ga by 0.88 Å", "move_over_0.5_Å": "1 Ga", "bonds_broken": "1 In–O, 1 Ga–O and 1 Zn–O", "bonds_made": "1 Ga–O"}, "atoms_within_3.5_Å_xyz": "O 0.00 0.00 0.00; Ga 1.79 -0.67 0.45; Ga 0.78 1.32 -1.37; Ga -1.79 0.07 1.27; O -0.19 -2.22 -1.06; O 2.23 0.07 -1.27; O -2.60 0.85 -0.24; O -0.97 1.53 2.10; O -0.33 2.72 -0.47; O 2.42 1.02 1.25; O 1.42 -1.62 2.01; O -2.03 -1.82 1.12; Zn 0.88 1.87 2.11; Ga -2.00 -2.32 -0.66; Ga -2.15 2.59 -0.67; O 0.16 1.57 -3.08", "formation_energy_eV": {"r²SCAN": 2.1, "HSE06": 2.54, "DD-PBE0": 3.06, "HISS": 3.08, "HSE06, relaxed": 2.54}, "of_which_the_images'_correction_in_r²SCAN_eV": 0.11, "the_hole_as_it_relaxed_in_HSE06_directly,_with_that_method's_lengths_and_spins": {"atoms_with_at_least_0.1_of_the_hole's_spin": [{"atom": "O", "its_metals_(and_how_many_O_each_has)": "Zn at 1.95 Å (5 O), Ga at 1.95 Å (5 O), Zn at 2.08 Å (4 O)", "spin": 0.6}, {"atom": "O", "its_metals_(and_how_many_O_each_has)": "Ga at 1.96 Å (5 O), Ga at 2.04 Å (5 O), Ga at 2.06 Å (5 O), Zn at 2.28 Å (5 O)", "spin": 0.26, "from_the_first_Å": 2.34}], "from_the_chosen_site_Å": 0.23, "from_the_other_charges'_forms_Å": {"+2": 1.9}, "film's_change": {"furthest_move": "Zn by 0.24 Å"}, "formation_energy_eV": {"HSE06, relaxed": 2.78}}}], "between_the_charges'_forms_in_r²SCAN_Å": {"+2 and +1": 1.0}, "levels_from_the_conduction_edge_eV": {"(+2/0)": {"r²SCAN": -2.18, "HSE06": -2.36, "DD-PBE0": -2.84, "HISS": -2.77, "HSE06, relaxed": -2.37}, "(+2/+1)": {"r²SCAN": -2.27, "HSE06": -2.18, "DD-PBE0": -2.61, "HISS": -2.46, "HSE06, relaxed": -2.2}, "(+1/0)": {"r²SCAN": -2.1, "HSE06": -2.54, "DD-PBE0": -3.06, "HISS": -3.08, "HSE06, relaxed": -2.54}}, "those_levels_over_the_valence_edge_eV": {"(+2/0)": {"r²SCAN": -0.21, "HSE06": 0.78, "DD-PBE0": 1.44, "HISS": 1.3, "HSE06, relaxed": 0.8}, "(+2/+1)": {"r²SCAN": -0.29, "HSE06": 0.96, "DD-PBE0": 1.66, "HISS": 1.61, "HSE06, relaxed": 0.97}, "(+1/0)": {"r²SCAN": -0.13, "HSE06": 0.59, "DD-PBE0": 1.22, "HISS": 0.99, "HSE06, relaxed": 0.63}}, "correlation_energy_U,_the_second_electron's_level_less_the_first's_eV": {"r²SCAN": 0.16, "HSE06": -0.36, "DD-PBE0": -0.44, "HISS": -0.62, "HSE06, relaxed": -0.34}, "notes": ["At charge +2, the film doesn't go back once the defect is undone, but in r²SCAN stays 0.16 eV over where it began.", "At charge +1, the film doesn't go back once the defect is undone, but in r²SCAN stays 0.16 eV over where it began.", "In r²SCAN the level (+2/0) is under the valence edge, so that charge's holes would rather be in the band.", "In r²SCAN the level (+2/+1) is under the valence edge, so that charge's holes would rather be in the band.", "In r²SCAN the level (+1/0) is under the valence edge, so that charge's holes would rather be in the band."], "note_on_the_runs": "A run of rough relaxations has up to four, with the time of all and the steps of the longest.", "run_times": ["rough r²SCAN relaxations of a search, in our DFT code, 36 runs (174 atoms): 76 to 1,532 s each on 4 vCPUs (AMD EPYC, Intel Xeon).", "relaxations with a learned potential, and not DFT (174 atoms): 7 s on one shared H100.", "r²SCAN relaxation and single point, in our DFT code, 5 runs (174 atoms): 247 to 500 s each on 8 vCPUs (AMD EPYC, Intel Xeon).", "single points in HSE06, DD-PBE0, HISS, with the search for lower states, in our DFT code, 2 runs (174 atoms): 61 to 119 s each on one H100.", "HSE06 relaxation and single point, in our DFT code, 3 runs (174 atoms): 36 to 67 s each on one H100.", "r²SCAN force constants by finite differences, in our DFT code, 2 runs (174 atoms): 201 to 407 s each on 8 vCPUs (AMD EPYC).", "single points in HSE06, DD-PBE0, HISS, with the search for lower states, in our DFT code (174 atoms): 748 s on 16 vCPUs (AMD EPYC).", "HSE06 relaxation and single point, in our DFT code (174 atoms): 477 s on 16 vCPUs (AMD EPYC).", "single points in r²SCAN, HSE06, DD-PBE0, HISS, with the search for lower states, in our DFT code (174 atoms): 3,505 s on 32 vCPUs (Intel Xeon).", "single points in HSE06, with the search for lower states, in our DFT code (174 atoms): 40 s on one H100."]}